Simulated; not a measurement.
{"series": "on hydroxylated rutile SnO₂(110), with 4.7 terminal OH and 4.7 bridging OH per nm²: GaEt₃ loses one Et after another, the first as it arrives from the gas", "what_changes": "the number of ligands already lost", "about": "These values are gathered from the members' own records, and the series may have further members that aren't given here. A pair of members is compared in the methods that have both. The methods disagree on it if two put it in opposite orders, each by more than any stated margin, and it's otherwise too close to tell if one is within that margin. Signs are counted likewise. A percentage is null where the mean size is within the margin. Agreement between methods doesn't show that they're right.", "quantities": [{"quantity": "the reaction energy, in eV", "methods_and_checks": ["Plane-wave PAW DFT on slabs in the DFT code, with no zero-point terms. A learned potential proposed the structures, r²SCAN+rVV10 converged them, and any other method is a single point on those. This sort of step missed our check against measurements. Against 4 measured apparent activation energies, of silanes with silica's OH and of water with Al–CH₃, with zero-point terms added, r²SCAN+rVV10 was off by 0.27 eV on average (31% of their mean size), and too low in 2. On the same structures the error was 0.26 eV (30%) in HSE06-D3(BJ), 0.28 eV (33%) in rev-vdW-DF2, 0.48 eV (56%) in RPBE. Of 5 differences over 0.3 eV between those cases, r²SCAN+rVV10 had the right sign in 3, and was off by 0.45 eV (55%) on average. One reference was measured in supercritical CO₂, and one is our slope through two measured rates. No barrier of a metal precursor, or on a nitride, was checked. As a rough test of energies, one molecule's ligand exchanges in r²SCAN+rVV10 released this share of a whole cycle's measured heat, which includes the film's condensation: 72% for Al₂O₃. RPBE has no dispersion term, so can put a state that dispersion binds, as it does a large adsorbed molecule, far too high. The methods' agreement is therefore also counted without it."], "members": [{"member": "0", "note": "Its own record lists a doubt.", "r²SCAN+rVV10": -2.23, "HSE06-D3(BJ)": -2.21, "rev-vdW-DF2": -1.94, "RPBE": -1.11}, {"member": "1", "note": "Its own record lists a doubt.", "r²SCAN+rVV10": 0.21, "HSE06-D3(BJ)": 0.31, "rev-vdW-DF2": 0.12, "RPBE": -0.49}], "agreement": {"margin": 0.03, "all methods but RPBE": {"on_each_member's_sign": {"agree": 2, "disagree": 0}, "on_each_pair's_order": {"agree": 1, "disagree": 0}}, "all methods": {"on_each_member's_sign": {"agree": 1, "disagree": 1}, "on_each_pair's_order": {"agree": 1, "disagree": 0}}, "HSE06-D3(BJ) against r²SCAN+rVV10": {"on_each_member's_sign": {"agree": 2, "disagree": 0}, "on_each_pair's_order": {"agree": 1, "disagree": 0}, "mean_difference": 0.06, "mean_absolute_difference_as_percent_of_the_mean_size": 4.9, "mean_absolute_difference_in_changes_between_members_as_percent_of_their_mean_size": 3.3}, "rev-vdW-DF2 against r²SCAN+rVV10": {"on_each_member's_sign": {"agree": 2, "disagree": 0}, "on_each_pair's_order": {"agree": 1, "disagree": 0}, "mean_difference": 0.1, "mean_absolute_difference_as_percent_of_the_mean_size": 15.6, "mean_absolute_difference_in_changes_between_members_as_percent_of_their_mean_size": 15.6}, "RPBE against r²SCAN+rVV10": {"on_each_member's_sign": {"agree": 1, "disagree": 1}, "on_each_pair's_order": {"agree": 1, "disagree": 0}, "mean_difference": 0.21, "mean_absolute_difference_as_percent_of_the_mean_size": 74.6, "mean_absolute_difference_in_changes_between_members_as_percent_of_their_mean_size": 74.6}}}]}